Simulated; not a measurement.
{"formula": "Co(SCN)2", "space_group": "C2/m", "property": "quasiparticle band gap", "method": {"name": "G₀W₀ from r²SCAN, without phonons or spin–orbit coupling, but for the values that name the coupling", "program": "VASP 6.6.1", "known_error": "In our tests on 16 magnetic insulators of 3d metals, G₀W₀ from r²SCAN missed the measured gap, mostly an optical one, by 0.35 eV on average and by 1.1 at worst, and was usually too narrow."}, "notes": ["Whether the gap is direct is judged in the zone of the magnetic cell, which is twice as large as the crystal's primitive cell and folds its bands.", "VASP gives the quasiparticle levels, in the ground state's magnetic order, and our own scripts extrapolate them in k-points and basis and interpolate them between k-points.", "The remaining notes are on the crystal's structure and ground state.", "r²SCAN+rVV10 can choose the wrong magnetic order, or give one to a crystal that really has none."], "caution": "Some of these results are doubtful; see the notes after them.", "values": {"band_gap_eV": 1.06, "gap_type": "indirect, but nearly direct", "least_direct_gap_eV": 1.09, "numerical_error_eV": 0.18, "band_gap_with_spin_orbit_eV": 1.06, "band_gap_in_r²SCAN_eV": 0.33, "quasiparticle_weight_at_valence_top": 0.7, "quasiparticle_weight_at_conduction_bottom": 0.67}, "measured": ["Measured: band gap 3.2 eV (powder, diffuse reflectance)."], "structure": {"cell": {"a": 10.202, "b": 3.589, "c": 5.943, "beta": 105.62}, "sites": [["Co", "2a", 0, 0, 0], ["C", "4i", 0.2344, 0, 0.79], ["N", "4i", 0.1316, 0, 0.8404], ["S", "4i", 0.3847, 0, 0.7383]], "relaxed_in": "r²SCAN+rVV10", "starting_structure": "a measured one from the Crystallography Open Database"}, "ground_state": {"method": "r²SCAN+rVV10", "program": "our DFT code", "energy_above_hull_meV_per_atom": 360, "band_gap_eV": 0.32, "magnetic_order": "antiferromagnetic", "kind_of_order_is_decided_in_this_method": false}, "notes_on_the_results": {"notes": ["Other k-points, in another valley or along a flat band, lie so near an edge in energy that whether the gap is direct is too close to tell.", "By their charge within the atoms' spheres, the states at the top are 41% Co d and 29% S p, and those at the bottom 62% Co d. In these runs r²SCAN's own gap is 0.33 eV. The electrons' permittivity ε∞, in the RPA on r²SCAN's orbitals, is 5.2 on the finest mesh. The quasiparticles' weights Z are 0.70 at the top and 0.67 at the bottom.", "Convergence: meshes of 5 and 24 k-points, with the screening and the empty bands cut off at 100 eV, put the two edge states 1.39 eV apart. Extrapolating the mesh changes that by −0.01 eV, and extrapolating the basis by −0.32 eV. These steps are numerical, and only their sum is G₀W₀'s gap. The basis's effect was found on a coarse mesh, in the chemical cell with parallel spins, with cutoffs of up to 400 eV, and carried to these states by a fit on their orbitals. The gap's numerical error is about ±0.18 eV, mostly from the basis.", "With spin–orbit coupling and the spins along c, the gap is 1.06 eV. The shifts are those of like states in self-consistent r²SCAN+U, at the edges' k-points and others near them in energy. That run has a U of 4 eV, starts from the collinear filling of the d orbitals, and tries no other.", "The remaining notes are on the crystal's structure and ground state.", "Its volume ends 10% smaller than in the measured structure from which it began. The calculation leaves out thermal and zero-point expansion.", "An atom of Co has a shortest bond of 1.84 Å, against 2.03 in the starting structure. So it may have ended in a lower spin state than the real crystal's, and then the structure, moments and gap aren't the real one's.", "The magnetic order is undecided, since the lowest states are too close to rank with confidence."]}, "run_times": {"this_property": ["Our DFT code, r²SCAN+rVV10 single point with band energies (14 atoms, 225 k-points, bands at 8 k-points, spin-polarised): 9 s on 16 vCPUs (AMD EPYC)."]}}